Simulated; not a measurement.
{"material": "Ti₃Cu₄ on diamond(111)", "family": "contacts to diamond", "design": {"semiconductor": "diamond", "face": "(111)", "contact": "Ti3Cu4", "termination": null}, "name": "Ti₃Cu₄ on diamond(111)", "semiconductor": "diamond", "semiconductor_face": "(111)", "contact": "Ti3Cu4", "contact_structure": "relaxed from COD 1525233", "contact_space_group": "I4/mmm", "spin": "none, so any magnetic order is left out", "terminating_element": null, "segregated_element": null, "method": "Periodic cells of alternating semiconductor and contact, each with two interfaces and its own orientation of the contact, which takes the strain. The learned potential PET-MAD chose each cell's endings and arrangement. Our DFT code then relaxed all but the semiconductor's middle in r²SCAN (PAW, 480 eV). A barrier joins r²SCAN's Fermi level to the bulk's HSE06 band edges through the electrostatic potential in that middle, with spin–orbit coupling in the valence edge. It and the interface energy are means of the cell's two interfaces. The interface energy is against the bulk semiconductor and the strained contact, whose strain energy is the learned potential's, at the chemical potentials given, which are in the middle of any range that is left free, and against the pure element for any added atoms. That with no reservoir has each cell at the potentials that favour it least, of those that the two crystals allow. A relaxation has settled once its forces are under 0.12 eV/Å and the next step promises under 0.03 eV, or once they are under 0.35 eV/Å and two steps have gained under 0.03 eV.", "check_against_measurements": {"summary": "This method failed its comparison with measurements on such contacts. Against published hole barriers of 38 contacts on bare or terminated diamond, it was 0.62 eV off (root mean square), and 0.31 eV too high on average. The difference between two contacts or terminations was 0.66 eV off, which ties with the 0.67 eV of predicting none. Compounds and interface energies are unchecked. That comparison came before terminated faces were made to keep their order, and a rerun of most of those cases was no better. The calculated gap is 5.30 eV, against a measured 5.47 (as quoted by Baumann and Nemanich, Journal of Applied Physics 83, 2072, 1998). So these values are this method's, and aren't known to be a real contact's.", "properties": {}}, "notes": ["every interface is clean and at 0 K; the search lets the outer 3 to 4 Å of each crystal mix, which for a reactive metal can take up most or all of the contact, as that may be only 11 Å thick", "the search is short and can miss the lowest arrangement, and the barriers have no image lowering or band bending", "the k-mesh is shifted to leave out the zone's centre, so states at a band's very edge aren't sampled; a negative barrier means that the Fermi level lies in the band, and its size is rough", "VASP supplied the band edges' small steps from the k-mesh to the true extrema, and the spin–orbit shift"], "caution": "Some of these results are doubtful; see the notes after them.", "electron_barrier_eV": 3.83, "hole_barrier_eV": 1.47, "hse06_band_gap_eV": 5.3, "interface_energy_J_per_m2": 1.75, "interface_energy_with_no_reservoir_J_per_m2": 1.99, "values_are": "means over the cells", "cells_without_a_result": 0, "barrier_standard_error_eV": 0.1, "barrier_standard_error_is": "from the 0.14 eV by which such a contact's cells usually scatter", "chemical_potentials_against_the_elements_eV": {"C": 0.0, "Ti": -0.16, "Cu": -0.12}, "cells": [{"contact_face": "(001)", "contact_strains_percent": [-1.1, -4.8], "area_angstrom2": 27.4, "formula": "C92Cu18Ti18", "electron_barrier_eV": 3.86, "hole_barrier_eV": 1.43, "interface_energy_J_per_m2": 1.43, "k_mesh": [6, 4, 1], "largest_force_eV_per_angstrom": 0.108, "relaxation_settled": true, "thickest_mixed_layer_angstrom": 2.0, "contact_atoms": 36, "contact_atoms_over_3.6_angstrom_from_the_semiconductors": 21, "structure_from_the_learned_potential": {"lattice_angstrom": [[0.0, 4.361, 0.0], [-6.294, -2.18, 0.0], [-3.028, -2.437, 37.237]], "species": ["Cu", "Cu", "Cu", "Ti", "Ti", "C", "Ti", "Ti", "Ti", "Ti", "C", "C", "C", "C", "C", "C", "C", "C", "C", "C", "C", "C", "C", "C", "C", "C", "C", "C", "C", "C", "C", "C", "C", "C", "C", "C", "C", "C", "C", "C", "C", "C", "C", "C", "C", "C", "C", "C", "C", "C", "C", "C", "C", "C", "C", "C", "C", "C", "C", "C", "C", "C", "C", "C", "C", "C", "C", "C", "C", "C", "C", "C", "C", "C", "C", "C", "C", "C", "C", "C", "C", "C", "C", "C", "C", "C", "C", "C", "C", "C", "C", "C", "C", "C", "C", "C", "C", "C", "C", "C", "C", "Ti", "Ti", "Ti", "Cu", "Cu", "Cu", "Cu", "Cu", "Cu", "Ti", "Ti", "Ti", "Ti", "Ti", "Ti", "Cu", "Cu", "Cu", "Cu", "Cu", "Cu", "Ti", "Ti", "Ti", "Cu", "Cu", "Cu"], "cartesian_positions_angstrom": [[-5.453, 2.17, -14.132], [-3.247, -0.024, -13.872], [-1.225, 2.221, -13.884], [-5.408, -0.002, -12.398], [-3.344, 2.163, -12.393], [-5.395, 2.221, -12.204], [-1.171, 0.031, -12.136], [-3.434, -0.368, -10.256], [-1.286, 2.366, -10.252], [-5.335, 1.765, -10.232], [-1.254, 0.307, -10.082], [-1.261, 0.686, -8.535], [-3.802, 0.75, -8.477], [-5.006, -1.43, -8.481], [-2.511, 2.903, -8.46], [-0.01, 2.898, -8.459], [-2.536, 1.451, -7.993], [-6.277, -0.732, -7.997], [-3.771, -0.724, -7.978], [-5.04, 1.455, -7.972], [-1.259, 3.615, -7.934], [-2.511, 1.444, -6.419], [-0.008, 1.454, -6.424], [-5.04, 1.451, -6.414], [-3.778, -0.726, -6.419], [-1.257, 3.64, -6.4], [-3.775, 2.177, -5.912], [-5.038, -0.006, -5.911], [-1.261, 2.184, -5.907], [-2.522, -0.008, -5.904], [-6.29, 2.186, -5.907], [-3.77, 2.174, -4.364], [-1.258, 2.18, -4.364], [-2.514, 0.003, -4.362], [0.009, 0.005, -4.364], [-5.038, 0.0, -4.364], [-5.025, -1.453, -3.854], [-2.517, 2.908, -3.856], [-3.776, 0.721, -3.852], [-0.0, 2.909, -3.853], [-1.253, 0.728, -3.852], [-5.036, -1.454, -2.313], [-2.518, 2.907, -2.313], [-3.777, 0.727, -2.313], [0.0, 2.907, -2.313], [-1.259, 0.727, -2.313], [-3.777, -0.727, -1.799], [-1.259, 3.634, -1.799], [-2.518, 1.454, -1.799], [-5.036, 1.454, -1.799], [0.0, 1.454, -1.799], [-3.777, -0.727, -0.257], [-1.259, 3.634, -0.257], [-2.518, 1.454, -0.257], [-5.036, 1.454, -0.257], [0.0, 1.454, -0.257], [-2.518, 0.0, 0.257], [0.0, 4.361, 0.257], [-1.259, 2.18, 0.257], [-3.777, 2.18, 0.257], [-5.036, 0.0, 0.257], [-2.518, 0.0, 1.799], [0.0, 4.361, 1.799], [-1.259, 2.18, 1.799], [-3.777, 2.18, 1.799], [-5.036, 0.0, 1.799], [-1.259, 0.727, 2.313], [-5.036, -1.454, 2.313], [0.0, 2.907, 2.313], [-2.518, 2.907, 2.313], [-3.777, 0.727, 2.313], [-1.258, 0.726, 3.85], [-5.043, -1.465, 3.856], [-0.003, 2.897, 3.855], [-2.515, 2.91, 3.855], [-3.775, 0.732, 3.851], [-2.515, 1.455, 4.366], [-5.038, 1.443, 4.371], [-6.297, -0.734, 4.372], [-1.257, 3.635, 4.366], [-3.781, -0.726, 4.353], [-5.036, 1.454, 5.913], [-2.516, 1.456, 5.918], [-6.292, -0.722, 5.912], [-1.255, 3.635, 5.912], [-3.784, -0.726, 5.905], [0.001, 4.368, 6.411], [-1.257, 2.182, 6.417], [-3.782, 2.184, 6.425], [-5.038, 0.002, 6.419], [-2.518, -0.004, 6.418], [-0.007, 4.358, 7.972], [-3.776, 2.202, 7.99], [-2.52, 0.014, 7.986], [-5.025, 0.001, 7.99], [-1.265, 2.184, 7.992], [-6.288, 0.742, 8.44], [-2.532, 2.911, 8.485], [-1.247, 0.732, 8.479], [-3.757, 0.736, 8.479], [-5.062, -1.449, 8.476], [-0.056, 1.767, 10.191], [-4.113, 2.003, 10.228], [-2.248, -0.164, 10.234], [-0.037, 3.918, 11.721], [-4.291, -0.163, 11.756], [-2.085, 2.049, 11.772], [-2.147, -0.152, 13.024], [-4.23, 2.001, 13.022], [-0.039, 1.747, 13.043], [-4.236, -0.233, 14.538], [-2.14, 1.954, 14.543], [-0.042, 4.038, 14.532], [-0.038, 1.887, 16.305], [-4.242, 1.939, 16.308], [-2.14, -0.243, 16.299], [-4.229, -0.221, 17.81], [-2.135, 1.945, 17.797], [-0.053, 4.045, 17.805], [-0.019, 1.872, 19.103], [-4.258, 1.961, 19.097], [-2.143, -0.239, 19.092], [-2.146, 1.929, 20.502], [-0.053, 4.08, 20.555], [-4.224, -0.233, 20.587], [-0.027, 1.894, 22.008], [-4.287, 1.963, 22.006], [-2.112, -0.26, 22.003]]}, "structure_relaxed_in_r2scan": {"lattice_angstrom": [[0.0, 4.361, 0.0], [-6.294, -2.18, 0.0], [-3.126, -2.489, 37.297]], "species": ["Cu", "Cu", "Cu", "Ti", "Ti", "C", "Ti", "Ti", "Ti", "Ti", "C", "C", "C", "C", "C", "C", "C", "C", "C", "C", "C", "C", "C", "C", "C", "C", "C", "C", "C", "C", "C", "C", "C", "C", "C", "C", "C", "C", "C", "C", "C", "C", "C", "C", "C", "C", "C", "C", "C", "C", "C", "C", "C", "C", "C", "C", "C", "C", "C", "C", "C", "C", "C", "C", "C", "C", "C", "C", "C", "C", "C", "C", "C", "C", "C", "C", "C", "C", "C", "C", "C", "C", "C", "C", "C", "C", "C", "C", "C", "C", "C", "C", "C", "C", "C", "C", "C", "C", "C", "C", "C", "Ti", "Ti", "Ti", "Cu", "Cu", "Cu", "Cu", "Cu", "Cu", "Ti", "Ti", "Ti", "Ti", "Ti", "Ti", "Cu", "Cu", "Cu", "Cu", "Cu", "Cu", "Ti", "Ti", "Ti", "Cu", "Cu", "Cu"], "cartesian_positions_angstrom": [[-5.397, 2.372, -14.13], [-3.241, -0.087, -13.918], [-1.183, 2.166, -13.924], [-5.394, 0.096, -12.438], [-3.305, 2.12, -12.457], [-5.327, 2.336, -12.185], [-1.14, 0.015, -12.204], [-3.463, -0.362, -10.327], [-1.312, 2.348, -10.221], [-5.374, 1.782, -10.237], [-1.313, 0.258, -10.135], [-1.266, 0.676, -8.526], [-3.794, 0.743, -8.486], [-5.008, -1.426, -8.479], [-2.518, 2.912, -8.465], [-0.013, 2.904, -8.466], [-2.537, 1.45, -8.008], [-6.28, -0.733, -8.011], [-3.775, -0.719, -7.972], [-5.036, 1.458, -7.979], [-1.263, 3.62, -7.938], [-2.511, 1.449, -6.43], [-0.005, 1.446, -6.43], [-5.04, 1.457, -6.419], [-3.772, -0.723, -6.416], [-1.26, 3.632, -6.404], [-3.774, 2.18, -5.919], [-5.038, -0.002, -5.919], [-1.257, 2.175, -5.912], [-2.517, 0.001, -5.906], [-6.296, 2.18, -5.908], [-3.775, 2.179, -4.369], [-1.259, 2.176, -4.368], [-2.519, 0.0, -4.364], [0.001, -0.001, -4.364], [-5.036, -0.002, -4.37], [-5.034, -1.455, -3.856], [-2.516, 2.906, -3.856], [-3.778, 0.726, -3.855], [0.0, 2.904, -3.856], [-1.259, 0.725, -3.852], [-5.036, -1.454, -2.313], [-2.518, 2.907, -2.313], [-3.777, 0.727, -2.313], [0.0, 2.907, -2.313], [-1.259, 0.727, -2.313], [-3.777, -0.727, -1.799], [-1.259, 3.634, -1.799], [-2.518, 1.454, -1.799], [-5.036, 1.454, -1.799], [0.0, 1.454, -1.799], [-3.777, -0.727, -0.257], [-1.259, 3.634, -0.257], [-2.518, 1.454, -0.257], [-5.036, 1.454, -0.257], [0.0, 1.454, -0.257], [-2.518, 0.0, 0.257], [0.0, 4.361, 0.257], [-1.259, 2.18, 0.257], [-3.777, 2.18, 0.257], [-5.036, 0.0, 0.257], [-2.518, 0.0, 1.799], [0.0, 4.361, 1.799], [-1.259, 2.18, 1.799], [-3.777, 2.18, 1.799], [-5.036, 0.0, 1.799], [-1.259, 0.727, 2.313], [-5.036, -1.454, 2.313], [0.0, 2.907, 2.313], [-2.518, 2.907, 2.313], [-3.777, 0.727, 2.313], [-1.261, 0.728, 3.855], [-5.037, -1.455, 3.856], [-0.001, 2.907, 3.855], [-2.517, 2.908, 3.855], [-3.776, 0.726, 3.855], [-2.519, 1.455, 4.368], [-5.034, 1.452, 4.367], [-6.296, -0.726, 4.369], [-1.26, 3.635, 4.367], [-3.775, -0.728, 4.365], [-5.037, 1.451, 5.912], [-2.516, 1.453, 5.92], [-6.294, -0.727, 5.915], [-1.255, 3.634, 5.915], [-3.778, -0.728, 5.912], [0.0, 4.361, 6.418], [-1.258, 2.181, 6.427], [-3.782, 2.18, 6.417], [-5.031, -0.002, 6.417], [-2.514, -0.001, 6.416], [-0.002, 4.362, 7.982], [-3.776, 2.19, 7.988], [-2.519, 0.009, 7.986], [-5.027, 0.005, 7.984], [-1.268, 2.184, 8.013], [-6.273, 0.746, 8.468], [-2.538, 2.91, 8.481], [-1.246, 0.728, 8.493], [-3.762, 0.724, 8.476], [-5.065, -1.437, 8.478], [-0.139, 1.778, 10.24], [-4.266, 1.918, 10.227], [-2.273, -0.241, 10.262], [-0.111, 3.933, 11.762], [-4.335, -0.25, 11.785], [-2.218, 1.941, 11.784], [-2.215, -0.247, 13.071], [-4.314, 1.934, 13.07], [-0.128, 1.758, 13.066], [-4.317, -0.291, 14.589], [-2.214, 1.896, 14.583], [-0.115, 4.024, 14.587], [-0.116, 1.845, 16.349], [-4.311, 1.885, 16.351], [-2.211, -0.279, 16.338], [-4.305, -0.29, 17.856], [-2.208, 1.95, 17.846], [-0.119, 3.976, 17.858], [-0.099, 1.784, 19.133], [-4.319, 1.888, 19.131], [-2.21, -0.207, 19.118], [-2.206, 1.958, 20.544], [-0.125, 3.999, 20.593], [-4.29, -0.305, 20.609], [-0.096, 1.776, 22.063], [-4.336, 1.858, 22.077], [-2.184, -0.141, 22.051]]}}, {"contact_face": "(001)", "contact_strains_percent": [2.8, -1.1], "area_angstrom2": 49.4, "formula": "C164Cu20Ti25", "electron_barrier_eV": 3.8, "hole_barrier_eV": 1.5, "interface_energy_J_per_m2": 2.07, "k_mesh": [6, 2, 1], "largest_force_eV_per_angstrom": 0.311, "relaxation_settled": true, "thickest_mixed_layer_angstrom": 0.0, "contact_atoms": 45, "contact_atoms_over_3.6_angstrom_from_the_semiconductors": 31, "structure_from_the_learned_potential": {"lattice_angstrom": [[0.0, 4.361, 0.0], [-11.33, -2.18, 0.0], [-0.041, -2.088, 32.222]], "species": ["Cu", "Cu", "Cu", "Cu", "Cu", "Ti", "Ti", "Ti", "Ti", "Ti", "Ti", "Ti", "Ti", "Ti", "Ti", "C", "C", "C", "C", "C", "C", "C", "C", "C", "C", "C", "C", "C", "C", "C", "C", "C", "C", "C", "C", "C", "C", "C", "C", "C", "C", "C", "C", "C", "C", "C", "C", "C", "C", "C", "C", "C", "C", "C", "C", "C", "C", "C", "C", "C", "C", "C", "C", "C", "C", "C", "C", "C", "C", "C", "C", "C", "C", "C", "C", "C", "C", "C", "C", "C", "C", "C", "C", "C", "C", "C", "C", "C", "C", "C", "C", "C", "C", "C", "C", "C", "C", "C", "C", "C", "C", "C", "C", "C", "C", "C", "C", "C", "C", "C", "C", "C", "C", "C", "C", "C", "C", "C", "C", "C", "C", "C", "C", "C", "C", "C", "C", "C", "C", "C", "C", "C", "C", "C", "C", "C", "C", "C", "C", "C", "C", "C", "C", "C", "C", "C", "C", "C", "C", "C", "C", "C", "C", "C", "C", "C", "C", "C", "C", "C", "C", "C", "C", "C", "C", "C", "C", "C", "C", "C", "C", "C", "C", "C", "C", "C", "C", "C", "C", "Ti", "Ti", "Ti", "Ti", "Ti", "Ti", "Ti", "Ti", "Ti", "Ti", "Cu", "Cu", "Cu", "Cu", "Cu", "Cu", "Cu", "Cu", "Cu", "Cu", "Ti", "Ti", "Ti", "Ti", "Ti", "Cu", "Cu", "Cu", "Cu", "Cu"], "cartesian_positions_angstrom": [[-0.688, 4.018, -13.51], [-3.007, 1.959, -13.497], [-9.781, -0.249, -13.489], [-5.252, 0.008, -13.461], [-7.484, 2.091, -13.475], [-2.938, -0.191, -12.166], [-0.705, 1.859, -12.144], [-7.552, -0.094, -12.112], [-9.783, 1.927, -12.088], [-5.232, 2.187, -12.024], [-2.825, 1.745, -10.265], [-5.165, 0.207, -10.264], [-0.835, 3.9, -10.258], [-7.499, 1.795, -10.222], [-9.835, -0.168, -10.178], [-5.062, 2.512, -10.064], [-5.039, 2.858, -8.538], [-1.282, 0.743, -8.502], [-8.793, 0.754, -8.483], [-11.298, 0.736, -8.483], [-2.491, 2.915, -8.488], [-3.795, 0.708, -8.473], [-6.317, 0.725, -8.462], [-10.084, -1.445, -8.444], [-7.56, 2.912, -8.442], [-3.763, 3.619, -8.012], [-0.015, 1.467, -8.003], [-6.314, -0.734, -8.003], [-8.809, -0.719, -7.995], [-1.251, 3.638, -7.999], [-10.054, 1.47, -7.983], [-2.52, 1.443, -7.991], [-7.558, 1.453, -7.964], [-5.048, 1.424, -7.948], [-3.78, 3.622, -6.437], [-10.053, 1.459, -6.411], [-2.526, 1.454, -6.423], [-6.279, -0.735, -6.431], [-1.248, 3.641, -6.429], [0.003, 1.465, -6.422], [-8.815, -0.716, -6.413], [-7.548, 1.456, -6.404], [-5.033, 1.447, -6.411], [-5.029, -0.005, -5.91], [-2.52, -0.004, -5.926], [-11.318, 2.187, -5.912], [-7.545, -0.004, -5.908], [-3.778, 2.179, -5.914], [-1.259, 2.18, -5.917], [-8.805, 2.19, -5.9], [-10.068, 0.008, -5.909], [-6.287, 2.178, -5.903], [-5.03, -0.004, -4.369], [0.003, 0.0, -4.368], [-3.778, 2.178, -4.369], [-2.517, -0.004, -4.375], [-7.549, -0.003, -4.368], [-1.26, 2.185, -4.37], [-10.07, 0.0, -4.365], [-8.806, 2.184, -4.361], [-6.291, 2.181, -4.366], [-5.037, 2.906, -3.851], [-2.517, 2.906, -3.854], [-3.774, 0.722, -3.854], [-0.001, 2.907, -3.856], [-1.258, 0.729, -3.863], [-8.806, 0.725, -3.854], [-10.07, -1.455, -3.851], [-6.292, 0.728, -3.862], [-7.545, -1.452, -3.853], [-5.036, 2.907, -2.313], [-2.518, 2.907, -2.313], [-3.777, 0.727, -2.313], [0.0, 2.907, -2.313], [-1.259, 0.727, -2.313], [-8.812, 0.727, -2.313], [-10.071, -1.454, -2.313], [-6.294, 0.727, -2.313], [-7.553, -1.454, -2.313], [-3.777, -0.727, -1.799], [-1.259, 3.634, -1.799], [-2.518, 1.454, -1.799], [-10.071, 1.454, -1.799], [0.0, 1.454, -1.799], [-7.553, 1.454, -1.799], [-8.812, -0.727, -1.799], [-5.036, 1.454, -1.799], [-6.294, -0.727, -1.799], [-3.777, -0.727, -0.257], [-1.259, 3.634, -0.257], [-2.518, 1.454, -0.257], [-10.071, 1.454, -0.257], [0.0, 1.454, -0.257], [-7.553, 1.454, -0.257], [-8.812, -0.727, -0.257], [-5.036, 1.454, -0.257], [-6.294, -0.727, -0.257], [-2.518, 0.0, 0.257], [0.0, 4.361, 0.257], [-1.259, 2.18, 0.257], [-8.812, 2.18, 0.257], [-10.071, 0.0, 0.257], [-6.294, 2.18, 0.257], [-7.553, 0.0, 0.257], [-3.777, 2.18, 0.257], [-5.036, 0.0, 0.257], [-2.518, 0.0, 1.799], [0.0, 4.361, 1.799], [-1.259, 2.18, 1.799], [-8.812, 2.18, 1.799], [-10.071, 0.0, 1.799], [-6.294, 2.18, 1.799], [-7.553, 0.0, 1.799], [-3.777, 2.18, 1.799], [-5.036, 0.0, 1.799], [-1.259, 0.727, 2.313], [-10.071, -1.454, 2.313], [0.0, 2.907, 2.313], [-7.553, -1.454, 2.313], [-8.812, 0.727, 2.313], [-5.036, 2.907, 2.313], [-6.294, 0.727, 2.313], [-2.518, 2.907, 2.313], [-3.777, 0.727, 2.313], [-1.266, 0.724, 3.858], [-10.069, -1.445, 3.853], [-0.002, 2.908, 3.857], [-7.549, -1.461, 3.856], [-8.813, 0.728, 3.852], [-5.035, 2.908, 3.853], [-6.293, 0.732, 3.855], [-2.519, 2.912, 3.857], [-3.77, 0.724, 3.854], [-1.26, 3.632, 4.371], [-0.004, 1.452, 4.365], [-2.518, 1.46, 4.368], [-3.779, -0.725, 4.371], [-5.028, 1.456, 4.359], [-7.555, 1.444, 4.374], [-8.804, -0.726, 4.365], [-10.072, 1.461, 4.358], [-6.295, -0.725, 4.356], [-5.034, 1.457, 5.898], [-0.004, 1.46, 5.912], [-3.78, -0.722, 5.912], [-1.265, 3.639, 5.915], [-10.076, 1.459, 5.9], [-2.522, 1.454, 5.914], [-7.554, 1.441, 5.915], [-6.296, -0.73, 5.898], [-8.81, -0.729, 5.906], [-6.298, 2.178, 6.401], [-10.067, 0.006, 6.408], [-5.041, 0.005, 6.406], [-8.809, 2.174, 6.405], [-0.011, 0.004, 6.414], [-3.776, 2.185, 6.416], [-7.555, -0.02, 6.432], [-1.261, 2.186, 6.423], [-2.524, 0.008, 6.426], [-6.275, 2.172, 7.961], [-10.071, -0.004, 7.97], [-8.826, 2.167, 7.962], [-5.046, 0.0, 7.965], [-3.768, 2.188, 7.992], [-0.018, 0.013, 7.993], [-7.554, -0.005, 8.01], [-1.254, 2.204, 8.001], [-2.521, 0.025, 8.003], [-5.027, 2.925, 8.427], [-10.079, -1.443, 8.42], [-6.285, 0.726, 8.468], [-8.826, 0.719, 8.462], [-3.814, 0.742, 8.485], [-11.3, 0.748, 8.488], [-1.28, 0.744, 8.499], [-2.501, 2.921, 8.496], [-7.554, 2.835, 8.538], [-7.555, 2.499, 10.047], [-5.214, 1.848, 10.21], [-9.899, 1.834, 10.21], [-7.551, 0.218, 10.254], [-0.905, 2.072, 10.27], [-2.874, -0.099, 10.272], [-7.556, 2.246, 12.023], [-5.224, -0.029, 12.134], [-9.896, -0.093, 12.132], [-3.034, 2.018, 12.154], [-0.749, -0.193, 12.151], [-7.555, 0.07, 13.448], [-5.339, 2.166, 13.496], [-9.768, 2.057, 13.488], [-2.987, -0.159, 13.518], [-0.796, 1.967, 13.52], [-0.711, -0.219, 14.766], [-9.824, -0.131, 14.745], [-5.274, 0.007, 14.751], [-3.076, 2.031, 14.771], [-7.558, 2.233, 14.743], [-3.018, -0.133, 16.117], [-0.758, 1.97, 16.116], [-7.55, 0.016, 16.094], [-5.305, 2.2, 16.134], [-9.814, 2.052, 16.119], [-0.767, -0.239, 17.464], [-9.785, -0.145, 17.483], [-5.288, 0.068, 17.483], [-3.03, 2.046, 17.462], [-7.56, 2.194, 17.478]]}, "structure_relaxed_in_r2scan": {"lattice_angstrom": [[0.0, 4.361, 0.0], [-11.33, -2.18, 0.0], [-0.101, -2.104, 32.246]], "species": ["Cu", "Cu", "Cu", "Cu", "Cu", "Ti", "Ti", "Ti", "Ti", "Ti", "Ti", "Ti", "Ti", "Ti", "Ti", "C", "C", "C", "C", "C", "C", "C", "C", "C", "C", "C", "C", "C", "C", "C", "C", "C", "C", "C", "C", "C", "C", "C", "C", "C", "C", "C", "C", "C", "C", "C", "C", "C", "C", "C", "C", "C", "C", "C", "C", "C", "C", "C", "C", "C", "C", "C", "C", "C", "C", "C", "C", "C", "C", "C", "C", "C", "C", "C", "C", "C", "C", "C", "C", "C", "C", "C", "C", "C", "C", "C", "C", "C", "C", "C", "C", "C", "C", "C", "C", "C", "C", "C", "C", "C", "C", "C", "C", "C", "C", "C", "C", "C", "C", "C", "C", "C", "C", "C", "C", "C", "C", "C", "C", "C", "C", "C", "C", "C", "C", "C", "C", "C", "C", "C", "C", "C", "C", "C", "C", "C", "C", "C", "C", "C", "C", "C", "C", "C", "C", "C", "C", "C", "C", "C", "C", "C", "C", "C", "C", "C", "C", "C", "C", "C", "C", "C", "C", "C", "C", "C", "C", "C", "C", "C", "C", "C", "C", "C", "C", "C", "C", "C", "C", "Ti", "Ti", "Ti", "Ti", "Ti", "Ti", "Ti", "Ti", "Ti", "Ti", "Cu", "Cu", "Cu", "Cu", "Cu", "Cu", "Cu", "Cu", "Cu", "Cu", "Ti", "Ti", "Ti", "Ti", "Ti", "Cu", "Cu", "Cu", "Cu", "Cu"], "cartesian_positions_angstrom": [[-0.622, 4.068, -13.508], [-2.944, 1.956, -13.489], [-9.749, -0.241, -13.492], [-5.207, -0.093, -13.461], [-7.418, 2.011, -13.466], [-2.848, -0.206, -12.157], [-0.643, 1.896, -12.097], [-7.546, -0.175, -12.108], [-9.743, 1.938, -12.051], [-5.176, 2.105, -12.043], [-2.794, 1.769, -10.266], [-5.106, 0.154, -10.218], [-0.722, 3.983, -10.258], [-7.454, 1.791, -10.225], [-9.813, -0.208, -10.2], [-5.072, 2.447, -10.084], [-5.046, 2.848, -8.516], [-1.284, 0.751, -8.476], [-8.799, 0.747, -8.476], [-11.307, 0.724, -8.478], [-2.509, 2.921, -8.47], [-3.799, 0.725, -8.462], [-6.3, 0.724, -8.451], [-10.094, -1.459, -8.458], [-7.566, 2.911, -8.44], [-3.768, 3.624, -8.01], [-0.016, 1.461, -7.994], [-6.319, -0.74, -7.997], [-8.817, -0.725, -8.002], [-1.26, 3.635, -8.002], [-10.067, 1.463, -7.998], [-2.528, 1.456, -7.981], [-7.557, 1.451, -7.961], [-5.045, 1.434, -7.926], [-3.781, 3.626, -6.427], [-10.065, 1.461, -6.419], [-2.52, 1.46, -6.414], [-6.287, -0.734, -6.421], [-1.258, 3.638, -6.423], [-0.003, 1.453, -6.416], [-8.82, -0.72, -6.416], [-7.554, 1.448, -6.402], [-5.044, 1.452, -6.396], [-5.034, -0.004, -5.907], [-2.52, 0.003, -5.924], [-11.33, 2.178, -5.92], [-7.553, -0.006, -5.915], [-3.78, 2.176, -5.908], [-1.254, 2.184, -5.918], [-8.813, 2.185, -5.913], [-10.077, 0.007, -5.915], [-6.301, 2.181, -5.902], [-5.035, -0.005, -4.364], [-0.003, 0.001, -4.371], [-3.78, 2.181, -4.364], [-2.514, -0.0, -4.37], [-7.555, -0.002, -4.365], [-1.261, 2.181, -4.368], [-10.071, 0.004, -4.365], [-8.811, 2.183, -4.367], [-6.299, 2.178, -4.362], [-5.039, 2.904, -3.851], [-2.52, 2.907, -3.858], [-3.774, 0.726, -3.858], [-0.003, 2.908, -3.858], [-1.257, 0.728, -3.855], [-8.812, 0.73, -3.856], [-10.072, -1.454, -3.859], [-6.296, 0.724, -3.854], [-7.555, -1.454, -3.853], [-5.036, 2.907, -2.313], [-2.518, 2.907, -2.313], [-3.777, 0.727, -2.313], [0.0, 2.907, -2.313], [-1.259, 0.727, -2.313], [-8.812, 0.727, -2.313], [-10.071, -1.454, -2.313], [-6.294, 0.727, -2.313], [-7.553, -1.454, -2.313], [-3.777, -0.727, -1.799], [-1.259, 3.634, -1.799], [-2.518, 1.454, -1.799], [-10.071, 1.454, -1.799], [0.0, 1.454, -1.799], [-7.553, 1.454, -1.799], [-8.812, -0.727, -1.799], [-5.036, 1.454, -1.799], [-6.294, -0.727, -1.799], [-3.777, -0.727, -0.257], [-1.259, 3.634, -0.257], [-2.518, 1.454, -0.257], [-10.071, 1.454, -0.257], [0.0, 1.454, -0.257], [-7.553, 1.454, -0.257], [-8.812, -0.727, -0.257], [-5.036, 1.454, -0.257], [-6.294, -0.727, -0.257], [-2.518, 0.0, 0.257], [0.0, 4.361, 0.257], [-1.259, 2.18, 0.257], [-8.812, 2.18, 0.257], [-10.071, 0.0, 0.257], [-6.294, 2.18, 0.257], [-7.553, 0.0, 0.257], [-3.777, 2.18, 0.257], [-5.036, 0.0, 0.257], [-2.518, 0.0, 1.799], [0.0, 4.361, 1.799], [-1.259, 2.18, 1.799], [-8.812, 2.18, 1.799], [-10.071, 0.0, 1.799], [-6.294, 2.18, 1.799], [-7.553, 0.0, 1.799], [-3.777, 2.18, 1.799], [-5.036, 0.0, 1.799], [-1.259, 0.727, 2.313], [-10.071, -1.454, 2.313], [0.0, 2.907, 2.313], [-7.553, -1.454, 2.313], [-8.812, 0.727, 2.313], [-5.036, 2.907, 2.313], [-6.294, 0.727, 2.313], [-2.518, 2.907, 2.313], [-3.777, 0.727, 2.313], [-1.262, 0.725, 3.856], [-10.073, -1.446, 3.857], [0.001, 2.909, 3.855], [-7.551, -1.457, 3.852], [-8.818, 0.727, 3.855], [-5.037, 2.909, 3.856], [-6.293, 0.727, 3.853], [-2.515, 2.908, 3.858], [-3.776, 0.726, 3.859], [-1.257, 3.634, 4.371], [-0.008, 1.456, 4.366], [-2.516, 1.454, 4.372], [-3.774, -0.728, 4.372], [-5.034, 1.455, 4.37], [-7.555, 1.446, 4.365], [-8.806, -0.726, 4.367], [-10.075, 1.46, 4.366], [-6.298, -0.724, 4.368], [-5.033, 1.45, 5.915], [0.004, 1.461, 5.914], [-3.784, -0.721, 5.921], [-1.261, 3.635, 5.925], [-10.08, 1.458, 5.911], [-2.518, 1.454, 5.927], [-7.552, 1.452, 5.91], [-6.298, -0.728, 5.911], [-8.816, -0.728, 5.91], [-6.295, 2.182, 6.408], [-10.069, 0.005, 6.417], [-5.044, -0.002, 6.424], [-8.813, 2.18, 6.405], [-0.01, 0.01, 6.419], [-3.773, 2.185, 6.421], [-7.557, -0.01, 6.425], [-1.253, 2.181, 6.426], [-2.524, 0.002, 6.427], [-6.289, 2.177, 7.953], [-10.069, 0.003, 7.985], [-8.824, 2.174, 7.951], [-5.044, 0.001, 7.991], [-3.772, 2.193, 8.001], [-0.007, 0.017, 7.999], [-7.556, 0.006, 8.001], [-1.259, 2.2, 8.008], [-2.521, 0.017, 8.009], [-5.037, 2.925, 8.433], [-10.07, -1.433, 8.436], [-6.285, 0.732, 8.463], [-8.827, 0.729, 8.464], [-3.814, 0.749, 8.489], [-11.297, 0.752, 8.489], [-1.271, 0.737, 8.491], [-2.511, 2.916, 8.492], [-7.558, 2.834, 8.528], [-7.554, 2.458, 10.069], [-5.181, 1.829, 10.222], [-9.928, 1.819, 10.22], [-7.554, 0.17, 10.228], [-0.898, 2.036, 10.278], [-2.885, -0.14, 10.279], [-7.558, 2.137, 12.03], [-5.199, -0.099, 12.136], [-9.907, -0.136, 12.128], [-3.013, 2.014, 12.122], [-0.77, -0.185, 12.115], [-7.545, -0.064, 13.459], [-5.332, 2.094, 13.49], [-9.792, 2.032, 13.484], [-2.988, -0.159, 13.525], [-0.788, 1.988, 13.526], [-0.737, -0.201, 14.769], [-9.804, -0.151, 14.756], [-5.273, -0.066, 14.761], [-3.06, 2.026, 14.773], [-7.57, 2.115, 14.738], [-3.016, -0.146, 16.134], [-0.756, 1.983, 16.131], [-7.54, -0.077, 16.12], [-5.312, 2.122, 16.141], [-9.822, 2.028, 16.128], [-0.776, -0.212, 17.497], [-9.783, -0.16, 17.509], [-5.281, -0.028, 17.513], [-3.032, 2.031, 17.487], [-7.572, 2.098, 17.508]]}}], "notes_on_the_results": {"notes": ["in 1 of its 2 cells the two crystals have mixed, so the interface isn't abrupt: the barrier there is that of the mixed layer found, and not of the contact's own crystal and face, and the interface energy includes the heat of that reaction, as far as this thin cell and short search let it go", "the search could add or remove atoms at the chemical potentials given, as if from a reservoir, and the interface energy includes what that gained; had the two crystals been their only source, with pure elements left over, the same cells would give 1.99 J/m², or less if those elements reacted in turn"]}, "run_times": ["structure search with the learned potential PET-MAD, 2 runs (128 to 209 atoms): 968 to 1,326 s each on 16 vCPUs (AMD EPYC).", "r²SCAN relaxation in our DFT code, 2 runs (128 to 209 atoms): 519 to 600 s each on 16 vCPUs (AMD EPYC, Intel Xeon).", "r²SCAN single point in our DFT code (128 atoms): 503 s on 16 vCPUs (Intel Xeon).", "r²SCAN single point in our DFT code (209 atoms): 97 s on 16 vCPUs (AMD EPYC)."]}